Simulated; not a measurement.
{"formula": "K5Pa3Te8", "space_group": "R-3m", "property": "orbital make-up of the electronic states", "method": {"name": "r²SCAN+rVV10, with Löwdin's projections of the states", "program": "our DFT code", "known_error": "In our tests on 61 crystals, our DFT code and VASP agreed within 0.05 eV on a centre and 1 point on a share nine times in ten, but another choice of orbitals often changes a share by 10 to 60% of itself, and typically moves a centre by 0.1 eV, or by 0.3 for an early metal's d and 0.7 for a metal's p."}, "notes": ["Our DFT code projects the states on free atoms' orbitals, made orthogonal by Löwdin's method, and our own script averages over energy, so counts and shares are approximate.", "A shell's centre is the mean energy of the middle 80% of its filled states, over all its element's atoms, and its marks are the means around their 10% and 90% points. Its count includes its share of the bonds, so a formally empty shell has one too.", "Energies are from the valence-band top, and states are counted down to −12 eV, or −17 for K 3p, Pa 6d, Te 5s and Te 5p. A shell may have gaps between its marks, so its centre is a mean and needn't be a level. Weight in a distant band can pull a mark far out, and the centre too.", "In reality the 5f states of Pa are much changed by spin–orbit coupling and by correlation, which are left out, so their figures are only a rough guide.", "The shares of the highest filled and the lowest empty state are means over any states that are degenerate with them. Those within 0.3 eV can differ, since a flatter band nearby can outweigh that state.", "The rest of the states lies in shells that aren't named, such as most elements' outer s, or in no orbital, as between the atoms. Most metals' empty p shells aren't projected on, so their neighbours' counts and shares take in part of that weight.", "The d shell of Pa is wide enough to take in part of the neighbours' states, so its weight in the filled states can be too high.", "These states are calculated without spin–orbit coupling, which would split Te 5p.", "The remaining notes are on the crystal's structure and ground state.", "Few compounds of Pa have been made, so a missing competing phase is likelier than usual.", "A partly filled 5f shell has several states in r²SCAN, and a calculation can end in one that is up to 0.1 eV per atom above the lowest, with another gap and another ranking of the magnetic orders.", "r²SCAN+rVV10 can choose the wrong magnetic order, or give one to a crystal that really has none."], "caution": "The crystal's structure or ground state is in some doubt; see the notes after the results.", "values": {"filled_shells": {"K 3p": {"electrons_per_atom": 6.0, "centre_eV": -14.84, "lower_mark_eV": -15.2, "upper_mark_eV": -14.2}, "Pa 6d": {"electrons_per_atom": 2.4, "centre_eV": null, "lower_mark_eV": null, "upper_mark_eV": -2.2}, "Pa 5f": {"electrons_per_atom": 1.9, "centre_eV": -0.86, "lower_mark_eV": -2.7, "upper_mark_eV": 0.0}, "Te 5s": {"electrons_per_atom": 1.7, "centre_eV": -11.18, "lower_mark_eV": -11.7, "upper_mark_eV": -10.7}, "Te 5p": {"electrons_per_atom": 4.7, "centre_eV": -2.78, "lower_mark_eV": -3.9, "upper_mark_eV": -1.8}}, "shares_within_0.3_eV_of_the_valence_band_top_percent": {"Pa 5f": 85, "Pa 6d": 10, "Te 5p": 2, "the rest": 2}, "shares_within_0.3_eV_of_the_conduction_band_bottom_percent": {"Pa 5f": 69, "Pa 6d": 21, "Te 5p": 5, "Te 5s": 1, "the rest": 4}, "shares_of_the_highest_filled_state_percent": {"Pa 5f": 83, "Pa 6d": 12, "Te 5p": 2, "the rest": 2}, "shares_of_the_lowest_empty_state_percent": {"Pa 5f": 77, "Pa 6d": 17, "Te 5p": 3, "the rest": 3}}, "structure": {"cell": {"a": 9.246, "c": 24.185}, "sites": [["K", "3a", 0, 0, 0], ["K", "3b", 0, 0, 0.5], ["K", "9d", 0.5, 0, 0.5], ["Pa", "9e", 0.5, 0, 0], ["Te", "6c", 0, 0, 0.2614], ["Te", "18h", 0.1561, 0.8439, 0.5946]], "relaxed_in": "r²SCAN+rVV10", "starting_structure": "a calculated one from the Alexandria database"}, "ground_state": {"method": "r²SCAN+rVV10", "program": "our DFT code", "energy_above_hull_meV_per_atom": 33, "magnetic_order": "antiferromagnetic"}, "notes_on_the_results": {"notes": ["Part of Pa 6d lies far down, among the s bands, which pull its lower mark down to −10.9 eV, and can pull its centre too, which comes out at −3.99 eV, so neither is given as a value.", "The highest energy at which K 3p holds most of the states is −14.18 eV, and the next band begins 2.10 eV above that.", "The remaining notes are on the crystal's structure and ground state.", "The ground state's moments on protactinium are the spins alone, without the orbital moments that spin–orbit coupling brings. The real moments on protactinium, and their order, may be quite different, or they may vanish.", "In its magnetic order, a distortion strains the crystal by up to 0.4% and shifts atoms by up to 0.04 Å, which is averaged out in the structure that is given.", "The ground state's band edges weren't searched for again with spin–orbit coupling, so its gap with that may be too wide.", "In r²SCAN+rVV10, a gap as narrow as this crystal's is often half the real one, or less."]}, "run_times": {"this_property": ["Our DFT code, r²SCAN+rVV10 single point with density of states (32 atoms, 36 k-points, 180-point k-mesh for the density of states, spin-polarised): 27 min on 32 vCPUs (Intel Xeon)."]}}